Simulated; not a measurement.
{"formula": "CaCuP", "space_group": "P6_3/mmc", "property": "point defect", "of": {"defect": "C on P's site"}, "method": {"name": "HSE06 supercell at one k-point, with the atoms held where r²SCAN left them after a search in PBEsol, and corrected for its size", "program": "VASP 6.6.1, with our DFT code for the band gap and the permittivities, and pydefect 0.10.1 for the correction", "known_error": "Only two deep acceptors' levels were checked, which were 0.06 and 0.13 eV deeper than measured; those tests had no host whose gap r²SCAN closes."}, "notes": ["Charges from +1 to −1 were calculated, in a supercell of 48 atoms whose images lie 10.5 Å apart. There, at one mean-value k-point, away from Γ, VASP relaxed six defect structures with PBEsol, and then, with r²SCAN, the best at each charge that the defect held. A relaxation stops, often at its first step in the second functional, once it is predicted to gain under 4 meV more in the first or 8 meV in the second, and that gain is counted. One that runs out of steps may have up to 50 meV left. The size correction (after Kumagai and Oba) uses a static permittivity of 16.1 to 19.3 by axis, from our DFT code's perturbation theory with r²SCAN. That functional gives this crystal next to no gap, so the permittivity is a rough one, from a coarse k-mesh that avoids the points of high symmetry, and with the response to a field in HSE06.", "Only the nearest neighbours are listed, so longer bonds may be left out."], "caution": "Some of these results are doubtful; see the notes after them.", "structure": {"cell": {"a": 4.01, "c": 7.895}, "sites": [["Ca", "2a", 0, 0, 0], ["Cu", "2c", "1/3", "2/3", 0.25], ["P", "2d", "1/3", "2/3", 0.75]], "relaxed_in": "r²SCAN", "starting_structure": "a calculated one from the Materials Project"}, "values": {"host_band_gap_eV": 0.41, "stable_charges": [0, -1], "further_charges_may_be_stable": true, "transition_levels": [{"charges": "0/-1", "above_valence_band_eV": null, "below_conduction_band_eV": null}]}, "ground_state": {"method": "r²SCAN", "program": "our DFT code", "energy_above_hull_meV_per_atom": 0, "magnetic_order": "none"}, "notes_on_the_results": {"notes": ["VASP then ran HSE06 on two of the defect's structures and on the perfect cell, with the atoms held. Those are the states that were stable in r²SCAN or might become so, and the hybrid hasn't tested any other charge. The valence-band top is the perfect cell's highest level, moved by r²SCAN's step from its k-point to the true top, and the gap of 0.4 eV is HSE06's by our DFT code.", "As the Fermi level rises through the gap, the defect's charge goes from 0 to −1. (0/−1) isn't settled: at a charge of 0, not every starting structure settled in the search for a distortion that traps its hole. It isn't known whether the defect can turn positive.", "Counting from the valence-band top, the study from r²SCAN's energies, in the same gap, has (0/−1) not settled.", "At a charge of −1, it has 3 Cu at 2.04 Å and 6 Ca at 2.95 to 2.99 Å, where P had 3 Cu at 2.32 Å and 6 Ca at 3.04 Å.", "These further numbers aren't settled. By HSE06's own states, at 0 and −1, (0/−1) lies 0.23 eV inside the valence band. The energy of so spread a hole depends on the cell. At its one k-point, the perfect crystal's highest filled level lies 0.62 eV below the valence-band top, and the hole gains up to 0.15 eV by exchange with itself.", "In r²SCAN the crystal's bands meet or nearly do, so its step to the valence-band top is rough.", "The remaining notes are on the crystal's structure and ground state.", "The ground state's bands, in r²SCAN, touch or overlap only slightly, and that functional can close a real gap."]}, "run_times": {"this_property": ["Our DFT code, r²SCAN single point (6 atoms, 108 k-points): 5 s on 4 vCPUs (AMD EPYC).", "Our DFT code, HSE06 single point with band energies (6 atoms, 196 k-points, bands at 2 k-points): 32 s on 16 vCPUs (AMD EPYC).", "Our DFT code, r²SCAN single point with band energies (6 atoms, 196 k-points, bands at 4 k-points): 7 s on 4 vCPUs (AMD EPYC).", "Our DFT code, r²SCAN DFPT permittivity and Born charges with their ground state (6 atoms, 108 k-points): 2.4 min on 4 vCPUs (AMD EPYC).", "Our DFT code, HSE06 DFPT permittivity and Born charges with their ground state (6 atoms, 108 k-points): 12 min on 16 vCPUs (AMD EPYC).", "Our DFT code, r²SCAN DFPT Γ-point phonons with their ground state (6 atoms, 108 k-points): 7.9 min on 4 vCPUs (AMD EPYC).", "pydefect, finite-size charge corrections, 6 runs: 2 to 3 s each on 4 vCPUs, summing to 13 s.", "Its runs, timed or not, include those on the perfect crystal, and the semilocal search for the defect's structures."]}}